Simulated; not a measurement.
{"formula": "Rb3Mn2SnCl9", "space_group": "P-3m1", "property": "orbital make-up of the electronic states", "method": {"name": "r²SCAN+U+rVV10 (U = 1.7 eV on Mn), with Löwdin's projections of the states", "program": "our DFT code", "known_error": "In our tests on eleven compounds of Cr to Ni, VASP's U, which acts on other orbitals than our DFT code's, gave the d states 1 to 9 points more of the valence edge, in one made the lowest empty state another band's, and moved the d states' centre up by up to 0.4 eV and the anion's p down by up to 0.6 in the five where those were compared, while another choice of orbitals often changes a share by 10 to 60% of itself."}, "notes": ["Our DFT code projects the states on free atoms' orbitals, made orthogonal by Löwdin's method, and our own script averages over energy, so counts and shares are approximate.", "A shell's centre is the mean energy of the middle 80% of its filled states, over all its element's atoms, and its marks are the means around their 10% and 90% points. Its count includes its share of the bonds, so a formally empty shell has one too.", "Energies are from the valence-band top, and states are counted down to −12 eV, or −17 for Rb 4p, Sn 5s, Sn 5p and Cl 3p. A shell may have gaps between its marks, so its centre is a mean and needn't be a level. Weight in a distant band can pull a mark far out, and the centre too.", "The U lowers the filled states of the shell that it acts on and raises the empty ones, so these figures depend on its size.", "The shares of the highest filled and the lowest empty state are means over any states that are degenerate with them. Those within 0.3 eV can differ, since a flatter band nearby can outweigh that state.", "The rest of the states lies in shells that aren't named, such as most elements' outer s, or in no orbital, as between the atoms. At the lowest empty state it is so large that the named shells are a poor description. Most metals' empty p shells aren't projected on, so their neighbours' counts and shares take in part of that weight.", "These states are calculated without spin–orbit coupling, which would split Rb 4p and Sn 5p.", "The remaining notes are on the crystal's structure and ground state.", "In our tests on five chlorides and bromides, the gap in r²SCAN with a U was up to 1.5 eV too narrow.", "r²SCAN+U+rVV10 can choose the wrong magnetic order, or give one to a crystal that really has none."], "values": {"filled_shells": {"Rb 4p": {"electrons_per_atom": 6.0, "centre_eV": -10.43, "lower_mark_eV": -10.5, "upper_mark_eV": -10.3}, "Mn 3d": {"electrons_per_atom": 5.2, "centre_eV": -3.56, "lower_mark_eV": -4.9, "upper_mark_eV": -1.6}, "Sn 5s": {"electrons_per_atom": 1.9, "centre_eV": -4.62, "lower_mark_eV": -8.6, "upper_mark_eV": -0.2}, "Sn 5p": {"electrons_per_atom": 1.4, "centre_eV": null, "lower_mark_eV": null, "upper_mark_eV": -2.4}, "Cl 3p": {"electrons_per_atom": 5.7, "centre_eV": -2.98, "lower_mark_eV": -4.8, "upper_mark_eV": -1.9}}, "shares_within_0.3_eV_of_the_valence_band_top_percent": {"Cl 3p": 53, "Sn 5s": 29, "Mn 3d": 13, "Sn 5p": 1, "the rest": 4}, "shares_within_0.3_eV_of_the_conduction_band_bottom_percent": {"Sn 5p": 40, "Mn 3d": 28, "Cl 3p": 5, "the rest": 26}, "shares_of_the_highest_filled_state_percent": {"Cl 3p": 56, "Sn 5s": 29, "Mn 3d": 11, "Sn 5p": 1, "the rest": 3}, "shares_of_the_lowest_empty_state_percent": {"Sn 5p": 48, "Mn 3d": 8, "Cl 3p": 3, "the rest": 41}}, "structure": {"cell": {"a": 7.307, "c": 9.049}, "sites": [["Rb", "1a", 0, 0, 0], ["Rb", "2d", "1/3", "2/3", 0.3254], ["Mn", "2d", "1/3", "2/3", 0.8454], ["Sn", "1b", 0, 0, 0.5], ["Cl", "3e", 0.5, 0, 0], ["Cl", "6i", 0.174, 0.826, 0.6817]], "relaxed_in": "r²SCAN+U+rVV10 (U = 1.7 eV on Mn)", "starting_structure": "a calculated one from the Alexandria database"}, "ground_state": {"method": "r²SCAN+U+rVV10", "program": "our DFT code", "energy_above_hull_meV_per_atom": 29, "magnetic_order": "antiferromagnetic"}, "notes_on_the_results": {"notes": ["Part of Sn 5p lies far down, among the s bands, which pull its lower mark down to −15.3 eV, and can pull its centre too, which comes out at −6.35 eV, so neither is given as a value.", "The highest energy at which Rb 4p holds most of the states is −10.29 eV, and the next band begins 2.85 eV above that."]}, "run_times": {"this_property": ["Our DFT code, r²SCAN+U+rVV10 single point with density of states (15 atoms, 48 k-points, 486-point k-mesh for the density of states, spin-polarised): 82 s on 16 vCPUs (Intel Xeon)."]}}